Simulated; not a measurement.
{"formula": "C16H13FN2O6", "space_group": "P2_1", "property": "refractive index and optical absorption", "method": {"name": "r²SCAN+rVV10 by independent particles, moved to HSE06's gap, without excitons, local fields, phonons or spin–orbit coupling", "program": "dft", "known_error": "In our tests on three crystals of molecules or rare-gas atoms the refractive index was 6 to 9% too high, partly because their relaxed cells are denser than the measured ones."}, "notes": ["Local fields, which are strong in a molecule or a molecular ion, would lower the index most along its bonds, and can halve the birefringence, though they hardly changed a carbonate's.", "The onsets rest on HSE06's gap, which is too narrow in such crystals, and leave out excitons, which lower a real edge and so take back much of that error, or reverse it. In our two tests, that gap lay 0.3 and 0.4 eV above the measured edge of absorption.", "Coordinates of k are in the reciprocal axes of the conventional cell.", "The remaining notes are on the crystal's structure and ground state.", "In a crystal of molecules, the gap in r²SCAN+rVV10 was typically 35 to 45% narrower than by G₀W₀ in our tests."], "caution": "The crystal's structure or ground state is in some doubt; see the notes after the results.", "values": {"refractive_index_at_long_wavelengths": 1.72, "electronic_permittivity": 2.97, "refractive_index_at_589_nm": 1.76, "refractive_index_at_589_nm_by_polarisation": {"at 42° from c": 1.64, "along b": 1.78, "at 29° from a": 1.86}, "birefringence_at_long_wavelengths": 0.194, "birefringence_at_589_nm": 0.22, "abbe_number": 25, "onset_of_direct_absorption_at_1_per_μm_eV": 4.54, "onset_above_band_gap_eV": 0.0, "onset_of_direct_absorption_at_10_per_μm_eV": 4.54, "direct_absorption_at_589_nm_per_μm": 0, "efficiency_of_an_ideal_solar_cell_0.5_μm_thick_by_direct_absorption_percent": 0.0}, "structure": {"cell": {"a": 7.194, "b": 5.486, "c": 18.371, "beta": 103.42}, "sites": [["C", "2a", -0.0212, 0, 0.137], ["C", "2a", -0.0196, 0.2031, 0.0917], ["C", "2a", 0.107, 0.6692, 0.4119], ["C", "2a", 0.1265, 0.8312, 0.1471], ["C", "2a", 0.1282, 0.2341, 0.0551], ["C", "2a", 0.1837, 0.6577, 0.3465], ["C", "2a", 0.2076, 0.643, 0.6859], ["C", "2a", 0.2813, 0.5184, 0.6287], ["C", "2a", 0.2766, 0.865, 0.1115], ["C", "2a", 0.2753, 0.0652, 0.0644], ["C", "2a", 0.3118, 0.0319, 0.4492], ["C", "2a", 0.3172, 0.816, 0.3352], ["C", "2a", 0.3479, 0.845, 0.7156], ["C", "2a", 0.3927, 0.8833, 0.7988], ["C", "2a", 0.4628, 0.6517, 0.6247], ["C", "2a", 0.4415, 0.6959, 0.1231], ["H", "2a", 0.1351, 0.8352, 0.9167], ["H", "2a", 0.0576, 0.6572, 0.6855], ["H", "2a", 0.1395, 0.4694, 0.8367], ["H", "2a", 0.1126, 0.9035, 0.5014], ["H", "2a", 0.1246, 0.6708, 0.1811], ["H", "2a", 0.1278, 0.3897, 0.0188], ["H", "2a", 0.1996, 0.4239, 0.58], ["H", "2a", 0.2685, 0.9576, 0.8157], ["H", "2a", 0.2922, 0.0134, 0.6868], ["H", "2a", 0.3797, 0.8071, 0.287], ["H", "2a", 0.3896, 0.0875, 0.0355], ["H", "2a", 0.4376, 0.7139, 0.8291], ["H", "2a", 0.4341, 0.7788, 0.5776], ["O", "2a", 0.0099, 0.0242, 0.5734], ["O", "2a", 0.293, 0.4058, 0.7005], ["O", "2a", 0.3666, 0.1932, 0.4949], ["O", "2a", 0.4418, 0.1892, 0.915], ["O", "2a", 0.4514, 0.5532, 0.1837], ["O", "2a", 0.4803, 0.2737, 0.306], ["N", "2a", 0.1743, 0.8658, 0.4574], ["N", "2a", 0.3811, -0.0013, 0.3855], ["F", "2a", 0.1158, 0.4826, 0.2968]], "relaxed_in": "r²SCAN+rVV10", "starting_structure": "a measured one from the Crystallography Open Database"}, "ground_state": {"method": "r²SCAN+rVV10", "program": "dft", "energy_above_hull_meV_per_atom": 296, "magnetic_order": "none"}, "notes_on_the_results": {"notes": ["Every transition is moved up by 0.86 eV, which makes the least direct gap 4.54 eV, as in HSE06. That is also its band gap.", "The transition across r²SCAN+rVV10's least direct gap, at a point near k = (0.03, 0.46, 0.38), is weak: its Kane energy 2|p|²/m is 0.97 eV, as a mean over polarisations. Several states lie at each end, and the Kane energy is summed over those at one end. The first transition at that point whose mean Kane energy is 1 eV or more lies 0.78 eV higher. But absorption is strong just above that gap, so the transition across the least direct gap doesn't describe the edge.", "Some polarisation reaches 1 per μm at 4.54 eV, and at 4.67 eV all of them do, a spread of 0.14 eV. The first polarisation lies at 21° from a and the last at 33° from c, 88° apart.", "Up to 12 eV, the mean ε₂, smoothed by 0.1 eV, has 5 peaks, of which the lowest in energy and the most prominent are 2.9 at 4.6 eV, 3.3 at 5.3 eV, 3.8 at 6.2 eV and 2.2 at 7.7 eV.", "The remaining notes are on the crystal's structure and ground state.", "The crystal's relaxation moved far from the starting structure.", "Its volume ends 8% smaller than in the measured structure from which it began. The calculation leaves out thermal and zero-point expansion."]}, "run_times": {"this_property": ["HSE06 single point with band energies (76 atoms, 8 k-points, bands at 6 k-points): 3.2 min on 16 vCPUs (Intel Xeon).", "r²SCAN+rVV10 single point with independent-particle optics (76 atoms, 32 k-points, 16-point k-mesh for the optics, 306 bands, k·p interpolation between the k-points): 90 s on 16 vCPUs (Intel Xeon).", "r²SCAN+rVV10 single point with independent-particle optics (76 atoms, 32 k-points, 1 k-point for the optics, 112 empty bands): 96 s on 16 vCPUs (Intel Xeon).", "Together these used 1.7 vCPU-hours."]}}